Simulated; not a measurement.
{"formula": "Ce6AmO12", "space_group": "R-3", "property": "band gap", "method": {"name": "HSE06, without phonons or spin–orbit coupling", "program": "our DFT code", "known_error": "We have no test on such magnets, and in our tests on four magnetic dioxides of actinides HSE06 missed the measured gap by 0.3 eV on average."}, "notes": ["The least direct gap is taken within one spin.", "With americium this gap may depend on the code: in our one test, of its diiodide, VASP's was 0.4 eV narrower than our DFT code's.", "HSE06 with spin–orbit coupling isn't set up here for magnets.", "Spin–orbit coupling, which is left out, splits a partly filled f shell, and may change this gap markedly.", "Coordinates of k are in the reciprocal axes of the conventional cell.", "The remaining notes are on the crystal's structure and ground state.", "One compound that might be among its lowest competing phases, Ce₅Am₁₁O₂₄ (structure by analogy, space group P1, with 40 atoms in its primitive cell), went uncalculated, so the energy above the hull may be too low.", "Nearly all the compounds of Am from which the hull is built are copies of like elements' compounds, so a missing competing phase is likelier than usual.", "A partly filled 5f shell has several states in r²SCAN, and a calculation can end in one that is up to 0.1 eV per atom above the lowest, with another gap and another ranking of the magnetic orders. In our tests against measurement, r²SCAN bound trivalent americium too weakly, by about 0.8 eV for each Am atom, and tetravalent by 0.4. So it can make americium divalent where it really isn't.", "The ground state's moments on americium are the spins alone, without the orbital moments that spin–orbit coupling brings. In trivalent americium, the usual kind, the orbital moment cancels the spin, so americium may really have no moment.", "r²SCAN+U can choose the wrong magnetic order, or give one to a crystal that really has none."], "caution": "The crystal's structure or ground state is in some doubt; see the notes after the results.", "structure": {"cell": {"a": 10.344, "c": 9.55}, "sites": [["Ce", "18f", 0.0477, 0.256, 0.6537], ["Am", "3a", 0, 0, 0], ["O", "18f", 0.0355, 0.22, 0.3974], ["O", "18f", 0.0378, 0.2155, 0.8949]], "relaxed_in": "r²SCAN+U (U = 1 eV on Ce)", "starting_structure": "a guess, made by putting other elements into another crystal's structure, with its cell estimated from like compounds, by learned potentials and a fit to DFT's volumes"}, "values": {"band_gap_eV": 0.15, "gap_type": "indirect, but nearly direct", "valence_top_at": "Γ", "conduction_bottom_at": "zone-boundary point k = (0, 1, 0.5)", "least_direct_gap_eV": 0.17, "least_direct_gap_at": "Γ", "band_gap_with_spin_orbit_eV": null, "sizes_of_the_largest_moments_within_atomic_spheres_μB": {"Am": 5.24, "Ce": 0.52}}, "ground_state": {"method": "r²SCAN+U", "program": "our DFT code", "energy_above_hull_meV_per_atom": 3, "band_gap_eV": 0.0, "band_gap_with_spin_orbit_eV": 0.0, "magnetic_order": "ferromagnetic", "kind_of_order_is_decided_in_this_method": false}, "notes_on_the_results": {"notes": ["Both edges belong to the majority spin.", "The remaining notes are on the crystal's structure and ground state.", "The magnetic order is undecided, since the lowest states are too close to rank with confidence.", "r²SCAN puts the filled 5f levels of americium too high and the empty ones too low, which can close a gap, and then makes its magnetic order unreliable. Such salts are usually insulators, so the real crystal may well have a gap."]}, "run_times": {"this_property": ["Our DFT code, HSE06 single point with band energies, 3 runs (19 atoms, 54 k-points, spin-polarised): from 7.2 min to 3.4 h (both of those: bands at 5 k-points) on 16 vCPUs, summing to 3.7 h.", "Our DFT code, PBEsol+U single point, 2 runs (19 atoms, 3×3×3 k-mesh, spin-polarised): 60 s to 15 min each on 4 vCPUs (Intel Xeon).", "Our DFT code, PBEsol+U search for the lowest filling of the orbitals (19 atoms, 3×3×3 k-mesh, spin-polarised, light settings): 25 min on 4 vCPUs (Intel Xeon).", "Together these used 61 vCPU-hours."]}}